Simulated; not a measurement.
{"formula": "MgMoO4", "space_group": "P2/c", "property": "relaxed structure and ground state", "method": {"name": "r²SCAN+rVV10", "program": "dft", "in_general": "The crystal is relaxed with density functional theory in a plane-wave PAW code, using r²SCAN+rVV10, with spin. That is r²SCAN, a meta-GGA functional, with the nonlocal rVV10 term for dispersion forces. DFT starts from a learned potential's guess (PET-MAD or PET-OMat) where that lies near the starting structure, and from the starting structure too where the guess goes far. A few collinear magnetic orders are tried wherever a moment survives, and the relaxation keeps the starting symmetry unless such an order lowers it. All this is at 0 K, for perfectly ordered crystals, without zero-point energy, spin–orbit coupling or a Hubbard U.", "caveats": ["This is the dense wolframite form. The usual form is in C2/m, and is calculated apart."]}, "structure": {"cell": {"a": 4.675, "b": 5.676, "c": 4.873, "beta": 89.93}, "sites": [["Mg", "2e", 0, 0.1764, 0.25], ["Mo", "2f", 0.5, 0.6898, 0.25], ["O", "4g", 0.2435, 0.1205, 0.597], ["O", "4g", 0.2826, 0.3936, 0.0596]], "relaxed_in": "r²SCAN+rVV10", "starting_structure": "a calculated one from the Materials Cloud three-dimensional crystals database, as copied in the data set Massive Atomic Diversity", "before_relaxation": {"space_group": "P2/c", "cell": {"a": 4.697, "b": 5.69, "c": 4.884, "beta": 90.06}, "sites": [["Mg", "2e", 0, 0.1768, 0.25], ["Mo", "2f", 0.5, 0.6878, 0.25], ["O", "4g", 0.2428, 0.1214, 0.599], ["O", "4g", 0.2844, 0.3942, 0.0609]]}}, "values": {"volume_Å3_per_atom": 10.78, "density_g_per_cm3": 4.73, "formation_energy_eV_per_atom": -2.53, "cohesive_energy_eV_per_atom": 5.73, "band_gap_eV": 2.9, "least_direct_gap_eV": 2.96, "magnetic_order": "none"}, "notes_on_the_results": {"notes": ["Relaxed MgMoO₄: space group P2/c, 12 atoms in the primitive cell, 10.78 Å³ per atom, 4.73 g/cm³", "Neighbours: Mg has 6 O (2 at 2.03, 2 at 2.06 and 2 at 2.17 Å) [MgO₆ octahedron, angles 78 to 105°]. Mo has 6 O (2 at 1.78, 2 at 1.88 and 2 at 2.17 Å) [MoO₆ octahedron, uneven bonds, angles 73 to 105°]. O1 has 1 Mo at 1.78 Å and 2 Mg at 2.06 and 2.17 Å. O2 has 2 Mo at 1.88 and 2.17 Å and 1 Mg at 2.03 Å. The shortest Mg–Mg distance is 3.15 Å, Mo–Mo 3.25 Å and Mg–Mo 3.46 Å.", "Formation energy: −2.530 eV per atom, from hcp Mg (space group P6_3/mmc), bcc Mo (space group Im-3m) and O₂ molecules.", "Magnetism: no moments survive from a start with parallel spins.", "Band gap (r²SCAN+rVV10): 2.90 eV, indirect, from the zone-boundary point k = (0.5, 0, 0) to the zone-boundary point k = (0, 0.5, 0). The least direct gap is 2.96 eV, at the zone-boundary point k = (0, 0.5, 0). Here k is in the reciprocal axes of the conventional cell."]}, "run_times": {"this_calculation": ["r²SCAN+rVV10 single point (12 atoms, 72 k-points, spin-polarised): 18 s on 4 vCPUs (Intel Xeon).", "r²SCAN+rVV10 single point (12 atoms, 300 k-points): 7 s on 16 vCPUs (Intel Xeon).", "r²SCAN+rVV10 relaxation (12 atoms, 72 k-points, 7 steps): 5 s on 16 vCPUs (AMD EPYC).", "r²SCAN+rVV10 single point with band energies (12 atoms, 72 k-points, bands at 163 k-points): 5 s on 16 vCPUs (AMD EPYC).", "r²SCAN+rVV10 single point with band energies (12 atoms, 72 k-points, bands at 21 k-points): 11 s on 4 vCPUs (Intel Xeon).", "Together these used 6.5 vCPU-minutes."]}}